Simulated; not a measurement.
{"material": "amorphous Si₀.₇Hf₀.₃O₂ on InSb", "family": "amorphous insulators on silicon, germanium and other cubic channels", "design": {"channel": "InSb", "host": "Si", "guest": "Hf", "share": 0.3, "nitrogen": 0}, "what": "one periodic stack of amorphous Si₀.₇Hf₀.₃O₂ and InSb(001), with two interfaces", "formula": "Hf19In48O140Sb40Si45", "method": "A stack is periodic, with two abrupt interfaces on InSb(001), and has no native oxide, interlayer, hydrogen or fixed charge. Both of the channel's faces end in In. The insulator has just enough extra anions to take the electrons of the faces' cut bonds. The insulator was melted and quenched between the faces by the learned potential PET-MAD, with every mass set to 25 u, under restraints that keep the channel whole, its back bonds free of anions, the anions apart and the film unpolarised. Then r²SCAN relaxed it for up to about eight steps at one k-point, with the channel's inner planes held, and lined up the two sides by the potentials at their atoms. The insulator's edges are medians over 6 cells of the glass alone, which PET-MAD quenched and r²SCAN relaxed. They are from PBE0 with 1/ε∞ of exact exchange, in one snapshot of PET-MAD's zero-point and 300 K vibrations. The channel's edges are HSE06's at r²SCAN's lattice, with the valence edge raised as spin–orbit coupling raises r²SCAN's. The code is our DFT code, but for the channel's lattice and spin–orbit shift and the glass's ε∞, which are VASP's.", "check_against_measurements": {"summary": "This method failed its check, against internal photoemission from one group on 12 channels and photoemission from seven groups on silicon. Between channels, a change in the insulator's conduction edge over the channel's valence edge was 0.68 eV off (root mean square), where 0.5 was allowed and predicting no change gives 0.70. A change of insulator was 0.69 eV off for electrons, against 0.64, and 0.87 for holes, against 0.92. Without silica, both were about twice as far off as predicting no change. Against internal photoemission, the conduction edges of insulators other than silica lay 0.5 eV too low on silicon, on average, and 0.5 eV too high on germanium. Barriers for holes were 0.7 eV too high on average, and Al₂O₃'s and HfO₂'s on silicon 0.9 to 2.3 eV too high. Nine of the alloy channels weren't compared, SiGe among them. The channel's gap, which the barrier for electrons subtracts, is unchecked, as are the density, the permittivity and the bonds.", "properties": {}}, "caveats": ["The potential feels no long-range field, and it sets where the ions near the interface end up, and so the interface's dipole. Melting eight pairs again in r²SCAN moved their mean barriers by up to 0.7 eV, and the standard errors leave that out.", "A stack has a gap if r²SCAN gives it over 0.3 eV at its one k-point. The others are averaged in, and the mean is unsound if they are the majority.", "By our own rule, a cell is partly crystallised if its cations' strongest Bragg peak is over half a perfect crystal's. Glassy ones have 0.15 to 0.4 of it, and some lie between.", "The hybrid's gaps of these glasses can miss those of real films by about 2 eV either way. Silica's is 9.9 eV against a measured 8.9 (Afanas'ev and Stesmans, 2000)."], "caution": "Some of these results are doubtful; see the notes after them.", "this_stack": {"electron_barrier_ev": 4.676, "hole_barrier_ev": 3.754, "r2scan_gap_at_one_k_point_ev": 1.111}, "mean_of_all_stacks": {"electron_barrier_ev": 4.576, "hole_barrier_ev": 3.854, "percent_with_a_gap": 80.0}, "partly_crystallised": false, "strongest_bragg_peak_of_the_cations": 0.171, "mean_atom_of_the_channel_faces": {"bonds_to_insulator_anions": 2.438, "bonds_to_insulator_cations": 0.312, "bonds_along_the_face": 0.0, "share_with_under_four_bonds": 0.0}, "largest_force_left_ev_angstrom": 0.082, "quench_ps": 13.8, "structure_from_learned_potential": {"lattice_angstrom": [[13.113, 0.0, 0.0], [0.0, 13.113, 0.0], [0.0, 0.0, 35.558]], "sites_fractional": [["In", 0.9937, 0.0139, 0.4525], ["In", 0.239, 0.224, 0.4638], ["In", 0.9819, 0.497, 0.4577], ["In", 0.2317, 0.7193, 0.4721], ["In", 0.4944, 0.0062, 0.4596], ["In", 0.7667, 0.304, 0.4426], ["In", 0.4983, 0.6134, 0.468], ["In", 0.7837, 0.7636, 0.4495], ["Sb", 0.1301, 0.3749, 0.4206], ["Sb", 0.3731, 0.1276, 0.412], ["Sb", 0.1376, 0.8776, 0.4213], ["Sb", 0.361, 0.6442, 0.4097], ["Sb", 0.601, 0.4095, 0.417], ["Sb", 0.8731, 0.1421, 0.4082], ["Sb", 0.631, 0.8864, 0.4156], ["Sb", 0.8836, 0.6224, 0.4051], ["In", 0.0112, 0.2611, 0.368], ["In", 0.2497, 0.9975, 0.3687], ["In", 0.0143, 0.762, 0.3693], ["In", 0.2486, 0.4946, 0.3692], ["In", 0.5078, 0.2595, 0.3699], ["In", 0.7522, 0.0049, 0.3671], ["In", 0.5066, 0.7599, 0.3681], ["In", 0.743, 0.4963, 0.3672], ["Sb", 0.125, 0.125, 0.3227], ["Sb", 0.375, 0.375, 0.3227], ["Sb", 0.125, 0.625, 0.3227], ["Sb", 0.375, 0.875, 0.3227], ["Sb", 0.625, 0.125, 0.3227], ["Sb", 0.875, 0.375, 0.3227], ["Sb", 0.625, 0.625, 0.3227], ["Sb", 0.875, 0.875, 0.3227], ["In", 0.0, 0.0, 0.2766], ["In", 0.25, 0.25, 0.2766], ["In", 0.0, 0.5, 0.2766], ["In", 0.25, 0.75, 0.2766], ["In", 0.5, 0.0, 0.2766], ["In", 0.75, 0.25, 0.2766], ["In", 0.5, 0.5, 0.2766], ["In", 0.75, 0.75, 0.2766], ["Sb", 0.125, 0.375, 0.2305], ["Sb", 0.375, 0.125, 0.2305], ["Sb", 0.125, 0.875, 0.2305], ["Sb", 0.375, 0.625, 0.2305], ["Sb", 0.625, 0.375, 0.2305], ["Sb", 0.875, 0.125, 0.2305], ["Sb", 0.625, 0.875, 0.2305], ["Sb", 0.875, 0.625, 0.2305], ["In", 0.0, 0.25, 0.1844], ["In", 0.25, 0.0, 0.1844], ["In", 0.0, 0.75, 0.1844], ["In", 0.25, 0.5, 0.1844], ["In", 0.5, 0.25, 0.1844], ["In", 0.75, 0.0, 0.1844], ["In", 0.5, 0.75, 0.1844], ["In", 0.75, 0.5, 0.1844], ["Sb", 0.125, 0.125, 0.1383], ["Sb", 0.375, 0.375, 0.1383], ["Sb", 0.125, 0.625, 0.1383], ["Sb", 0.375, 0.875, 0.1383], ["Sb", 0.625, 0.125, 0.1383], ["Sb", 0.875, 0.375, 0.1383], ["Sb", 0.625, 0.625, 0.1383], ["Sb", 0.875, 0.875, 0.1383], ["In", 0.0006, 0.0016, 0.0923], ["In", 0.2535, 0.2483, 0.0893], ["In", 0.0088, 0.4937, 0.0929], ["In", 0.2478, 0.7504, 0.0928], ["In", 0.5027, 0.0032, 0.0929], ["In", 0.7544, 0.2414, 0.0898], ["In", 0.5093, 0.4885, 0.094], ["In", 0.7581, 0.7418, 0.0943], ["Sb", 0.1445, 0.3926, 0.044], ["Sb", 0.3973, 0.1355, 0.0441], ["Sb", 0.1401, 0.8899, 0.0469], ["Sb", 0.3843, 0.621, 0.0537], ["Sb", 0.6215, 0.3631, 0.045], ["Sb", 0.8816, 0.117, 0.0416], ["Sb", 0.642, 0.8775, 0.0515], ["Sb", 0.8746, 0.6105, 0.0491], ["In", 0.0143, 0.2602, 0.0062], ["In", 0.319, 0.9676, 0.0068], ["In", 0.9979, 0.7602, 0.0163], ["In", 0.3012, 0.4976, 0.9976], ["In", 0.4954, 0.2743, 0.9865], ["In", 0.781, 0.9573, 0.999], ["In", 0.5243, 0.7382, 0.014], ["In", 0.7399, 0.4934, 0.0021], ["Si", 0.8345, 0.0686, 0.5313], ["O", 0.5386, 0.1152, 0.6097], ["O", 0.8855, 0.3261, 0.6988], ["O", 0.1408, 0.0086, 0.8685], ["Si", 0.125, 0.9944, 0.8235], ["Hf", 0.3543, 0.6338, 0.7686], ["O", 0.5213, 0.7591, 0.5808], ["O", 0.3581, 0.571, 0.9482], ["Si", 0.4812, 0.5867, 0.6808], ["O", 0.3526, 0.1055, 0.879], ["O", 0.8377, 0.1118, 0.7727], ["O", 0.9917, 0.3221, 0.8684], ["O", 0.7052, 0.9984, 0.9533], ["O", 0.5509, 0.6141, 0.5243], ["O", 0.3709, 0.6862, 0.4996], ["O", 0.5591, 0.3205, 0.6175], ["Si", 0.1802, 0.1082, 0.9564], ["O", 0.8699, 0.8224, 0.9795], ["O", 0.1375, 0.6477, 0.8954], ["Si", 0.5155, 0.9974, 0.599], ["O", 0.195, 0.2381, 0.8568], ["O", 0.1374, 0.1627, 0.9929], ["Si", 0.1215, 0.7331, 0.9277], ["Si", 0.1843, 0.5394, 0.8814], ["Si", 0.6221, 0.0697, 0.9338], ["O", 0.8801, 0.3739, 0.99], ["O", 0.4445, 0.0443, 0.6969], ["O", 0.4734, 0.4586, 0.8586], ["O", 0.3105, 0.5449, 0.8755], ["O", 0.921, 0.79, 0.6136], ["O", 0.6802, 0.7261, 0.9225], ["O", 0.0067, 0.2229, 0.627], ["Hf", 0.8666, 0.9684, 0.7813], ["O", 0.8784, 0.3757, 0.476], ["O", 0.0384, 0.8476, 0.6808], ["Si", 0.8609, 0.5462, 0.5456], ["Si", 0.7344, 0.5888, 0.7738], ["Si", 0.2164, 0.8192, 0.5615], ["O", 0.1341, 0.8491, 0.5928], ["O", 0.2835, 0.045, 0.9591], ["O", 0.3599, 0.2813, 0.4951], ["O", 0.7267, 0.4736, 0.9444], ["Hf", 0.6567, 0.2901, 0.9111], ["Si", 0.0475, 0.1171, 0.6112], ["Hf", 0.7568, 0.3668, 0.7197], ["O", 0.5582, 0.8708, 0.703], ["Si", 0.6164, 0.1382, 0.8549], ["Si", 0.8915, 0.8703, 0.5106], ["Hf", 0.8661, 0.3099, 0.5285], ["O", 0.5184, 0.015, 0.9229], ["Si", 0.7557, 0.7224, 0.8864], ["Si", 0.6646, 0.6639, 0.5195], ["O", 0.3137, 0.4871, 0.8034], ["O", 0.0235, 0.732, 0.7998], ["O", 0.1891, 0.5356, 0.6668], ["O", 0.3489, 0.098, 0.5194], ["O", 0.1334, 0.8078, 0.7444], ["Hf", 0.3552, 0.7467, 0.9472], ["O", 0.5815, 0.6582, 0.6739], ["O", 0.5428, 0.8801, 0.7865], ["O", 0.958, 0.9596, 0.8939], ["Si", 0.8898, 0.3497, 0.9452], ["O", 0.1449, 0.0754, 0.6376], ["Si", 0.3845, 0.5265, 0.8376], ["O", 0.6572, 0.3352, 0.6814], ["O", 0.6897, 0.1534, 0.819], ["O", 0.0982, 0.1948, 0.6956], ["Hf", 0.3129, 0.52, 0.618], ["Si", 0.1877, 0.131, 0.6765], ["O", 0.3516, 0.8474, 0.9089], ["O", 0.083, 0.6486, 0.4733], ["O", 0.5592, 0.0334, 0.8451], ["Hf", 0.4188, 0.6772, 0.5542], ["O", 0.3323, 0.3751, 0.6289], ["O", 0.5561, 0.5702, 0.911], ["Si", 0.5438, 0.226, 0.5899], ["Si", 0.4133, 0.8872, 0.7868], ["Si", 0.6535, 0.1828, 0.5186], ["Si", 0.1388, 0.7734, 0.7886], ["O", 0.1344, 0.4957, 0.8439], ["O", 0.2559, 0.9187, 0.5372], ["Hf", 0.0179, 0.3125, 0.6749], ["O", 0.5074, 0.7293, 0.9543], ["O", 0.3108, 0.7586, 0.5785], ["O", 0.8174, 0.6275, 0.6379], ["O", 0.4575, 0.2869, 0.6786], ["O", 0.4407, 0.6199, 0.8171], ["O", 0.177, 0.3158, 0.7893], ["O", 0.6407, 0.2201, 0.5613], ["O", 0.4382, 0.9268, 0.5038], ["O", 0.1641, 0.4537, 0.9141], ["Hf", 0.6502, 0.8165, 0.7414], ["O", 0.6814, 0.5386, 0.8106], ["O", 0.9702, 0.7017, 0.7306], ["O", 0.6766, 0.7765, 0.5381], ["Hf", 0.0191, 0.6983, 0.5199], ["Si", 0.8906, 0.742, 0.9454], ["O", 0.1583, 0.883, 0.8102], ["O", 0.5362, 0.1632, 0.5016], ["Si", 0.3399, 0.9919, 0.7154], ["O", 0.8402, 0.9477, 0.5414], ["O", 0.1703, 0.5426, 0.5977], ["O", 0.6935, 0.3982, 0.874], ["O", 0.1774, 0.0942, 0.8037], ["O", 0.9417, 0.5566, 0.5109], ["Hf", 0.4163, 0.4416, 0.9194], ["Si", 0.8149, 0.5339, 0.9227], ["O", 0.3905, 0.6115, 0.6512], ["Si", 0.9107, 0.0169, 0.8582], ["O", 0.9936, 0.9952, 0.8214], ["O", 0.4098, 0.9905, 0.5759], ["O", 0.8442, 0.1717, 0.5553], ["Si", 0.5975, 0.6505, 0.9427], ["O", 0.9242, 0.6285, 0.5725], ["Hf", 0.7086, 0.7201, 0.6579], ["O", 0.6008, 0.181, 0.9551], ["Hf", 0.4303, 0.9556, 0.8798], ["O", 0.0276, 0.54, 0.7755], ["O", 0.439, 0.5946, 0.7236], ["O", 0.9086, 0.4546, 0.9192], ["O", 0.8438, 0.2781, 0.8174], ["Si", 0.9183, 0.6678, 0.6177], ["Si", 0.6251, 0.8221, 0.5769], ["O", 0.3737, 0.3757, 0.9718], ["Si", 0.473, 0.9301, 0.6799], ["O", 0.218, 0.6818, 0.795], ["Si", 0.5495, 0.3554, 0.6618], ["O", 0.1671, 0.7385, 0.5305], ["O", 0.0065, 0.2944, 0.9445], ["O", 0.7351, 0.8988, 0.7772], ["O", 0.664, 0.6721, 0.4735], ["O", 0.6043, 0.9451, 0.5733], ["O", 0.5436, 0.8539, 0.869], ["Hf", 0.1057, 0.3204, 0.9028], ["O", 0.7479, 0.5049, 0.7404], ["Si", 0.0223, 0.8145, 0.7238], ["Si", 0.7717, 0.2045, 0.7914], ["O", 0.3865, 0.543, 0.5718], ["Si", 0.3402, 0.3117, 0.6679], ["O", 0.014, 0.7223, 0.9516], ["O", 0.7205, 0.2731, 0.7598], ["O", 0.6824, 0.1178, 0.8951], ["O", 0.0111, 0.8538, 0.519], ["Si", 0.4196, 0.2009, 0.5204], ["O", 0.1275, 0.1327, 0.4899], ["O", 0.3783, 0.8275, 0.9942], ["O", 0.2059, 0.7253, 0.9595], ["Si", 0.2937, 0.2066, 0.8872], ["O", 0.9475, 0.0827, 0.5072], ["O", 0.563, 0.2408, 0.8682], ["Hf", 0.1581, 0.4702, 0.7889], ["O", 0.4451, 0.2398, 0.5623], ["O", 0.3574, 0.8868, 0.6898], ["O", 0.63, 0.6167, 0.9856], ["O", 0.753, 0.7966, 0.701], ["O", 0.9534, 0.9025, 0.7446], ["O", 0.0272, 0.2062, 0.8126], ["O", 0.3779, 0.9176, 0.8283], ["Si", 0.0796, 0.9593, 0.9037], ["O", 0.0228, 0.6301, 0.637], ["O", 0.2291, 0.5363, 0.7417], ["O", 0.7205, 0.7685, 0.8479], ["O", 0.1149, 0.8432, 0.9082], ["Si", 0.9662, 0.6464, 0.7724], ["O", 0.7729, 0.5935, 0.8839], ["O", 0.3838, 0.7791, 0.768], ["O", 0.5213, 0.4735, 0.6674], ["Si", 0.9391, 0.2394, 0.8415], ["O", 0.9085, 0.1378, 0.8657], ["O", 0.5064, 0.9314, 0.6366], ["O", 0.0109, 0.2719, 0.524], ["O", 0.5416, 0.3671, 0.9359], ["O", 0.2021, 0.1989, 0.9229], ["O", 0.3615, 0.9742, 0.7594], ["O", 0.2793, 0.2063, 0.6638], ["O", 0.2337, 0.0476, 0.7059], ["O", 0.8102, 0.9692, 0.8392], ["O", 0.8476, 0.6337, 0.7843], ["O", 0.8619, 0.7722, 0.9028], ["O", 0.6585, 0.6786, 0.7604], ["O", 0.0985, 0.4049, 0.7125], ["O", 0.8619, 0.7487, 0.5059], ["O", 0.7472, 0.5845, 0.5365], ["O", 0.6955, 0.8031, 0.613], ["Hf", 0.6223, 0.5147, 0.8595], ["Hf", 0.6377, 0.897, 0.8321], ["Si", 0.1498, 0.2152, 0.8127], ["O", 0.0815, 0.1208, 0.566], ["O", 0.9709, 0.0196, 0.6142], ["O", 0.8555, 0.431, 0.5603], ["Si", 0.0969, 0.5313, 0.6339], ["Si", 0.3632, 0.9798, 0.5343], ["O", 0.0348, 0.4283, 0.6383], ["O", 0.8681, 0.9121, 0.468], ["O", 0.8483, 0.6267, 0.9515], ["O", 0.296, 0.3877, 0.7], ["O", 0.3422, 0.3171, 0.8964], ["Hf", 0.0267, 0.8868, 0.6282], ["O", 0.7233, 0.2722, 0.5], ["Si", 0.2017, 0.4661, 0.7054], ["O", 0.8039, 0.2771, 0.9283], ["O", 0.0921, 0.0315, 0.9397], ["O", 0.7212, 0.0797, 0.5109], ["Si", 0.0488, 0.1549, 0.5241]]}, "structure_after_r2scan": {"lattice_angstrom": [[13.113, 0.0, 0.0], [0.0, 13.113, 0.0], [0.0, 0.0, 35.558]], "sites_fractional": [["In", 0.9891, 0.0078, 0.4541], ["In", 0.2289, 0.2161, 0.4639], ["In", 0.9753, 0.4909, 0.4602], ["In", 0.2219, 0.712, 0.4769], ["In", 0.4881, 0.999, 0.4582], ["In", 0.7562, 0.2981, 0.4455], ["In", 0.4874, 0.612, 0.4707], ["In", 0.7741, 0.757, 0.4519], ["Sb", 0.1252, 0.3724, 0.4217], ["Sb", 0.3667, 0.1238, 0.4119], ["Sb", 0.1329, 0.8713, 0.4236], ["Sb", 0.3544, 0.6467, 0.4114], ["Sb", 0.5949, 0.4073, 0.4177], ["Sb", 0.8692, 0.1397, 0.4104], ["Sb", 0.6289, 0.883, 0.4157], ["Sb", 0.8783, 0.6186, 0.4074], ["In", 0.0072, 0.2578, 0.3686], ["In", 0.2443, 0.991, 0.3693], ["In", 0.0097, 0.7572, 0.3703], ["In", 0.2475, 0.4931, 0.3703], ["In", 0.504, 0.2559, 0.3703], ["In", 0.7507, 0.0035, 0.3675], ["In", 0.5034, 0.7563, 0.3686], ["In", 0.7396, 0.4933, 0.3678], ["Sb", 0.125, 0.125, 0.3227], ["Sb", 0.375, 0.375, 0.3227], ["Sb", 0.125, 0.625, 0.3227], ["Sb", 0.375, 0.875, 0.3227], ["Sb", 0.625, 0.125, 0.3227], ["Sb", 0.875, 0.375, 0.3227], ["Sb", 0.625, 0.625, 0.3227], ["Sb", 0.875, 0.875, 0.3227], ["In", 0.0, 0.0, 0.2766], ["In", 0.25, 0.25, 0.2766], ["In", 0.0, 0.5, 0.2766], ["In", 0.25, 0.75, 0.2766], ["In", 0.5, 0.0, 0.2766], ["In", 0.75, 0.25, 0.2766], ["In", 0.5, 0.5, 0.2766], ["In", 0.75, 0.75, 0.2766], ["Sb", 0.125, 0.375, 0.2305], ["Sb", 0.375, 0.125, 0.2305], ["Sb", 0.125, 0.875, 0.2305], ["Sb", 0.375, 0.625, 0.2305], ["Sb", 0.625, 0.375, 0.2305], ["Sb", 0.875, 0.125, 0.2305], ["Sb", 0.625, 0.875, 0.2305], ["Sb", 0.875, 0.625, 0.2305], ["In", 0.0, 0.25, 0.1844], ["In", 0.25, 0.0, 0.1844], ["In", 0.0, 0.75, 0.1844], ["In", 0.25, 0.5, 0.1844], ["In", 0.5, 0.25, 0.1844], ["In", 0.75, 0.0, 0.1844], ["In", 0.5, 0.75, 0.1844], ["In", 0.75, 0.5, 0.1844], ["Sb", 0.125, 0.125, 0.1383], ["Sb", 0.375, 0.375, 0.1383], ["Sb", 0.125, 0.625, 0.1383], ["Sb", 0.375, 0.875, 0.1383], ["Sb", 0.625, 0.125, 0.1383], ["Sb", 0.875, 0.375, 0.1383], ["Sb", 0.625, 0.625, 0.1383], ["Sb", 0.875, 0.875, 0.1383], ["In", 0.9963, 0.0048, 0.0916], ["In", 0.2514, 0.2491, 0.0891], ["In", 0.0053, 0.4965, 0.0926], ["In", 0.2463, 0.7509, 0.0926], ["In", 0.5014, 0.0045, 0.0921], ["In", 0.7513, 0.2421, 0.0891], ["In", 0.5065, 0.4906, 0.0935], ["In", 0.7553, 0.7438, 0.0938], ["Sb", 0.1336, 0.3868, 0.0433], ["Sb", 0.3897, 0.1323, 0.0427], ["Sb", 0.1303, 0.8847, 0.0462], ["Sb", 0.3735, 0.6152, 0.0524], ["Sb", 0.6133, 0.3604, 0.044], ["Sb", 0.8747, 0.1162, 0.04], ["Sb", 0.6336, 0.8738, 0.0497], ["Sb", 0.8666, 0.6077, 0.0475], ["In", 0.0, 0.2635, 0.0022], ["In", 0.2991, 0.969, 0.0052], ["In", 0.9871, 0.7568, 0.0136], ["In", 0.2812, 0.4924, 0.9966], ["In", 0.4835, 0.2701, 0.9859], ["In", 0.7713, 0.9571, 0.9975], ["In", 0.5075, 0.7386, 0.0132], ["In", 0.7249, 0.4975, 0.0009], ["Si", 0.8235, 0.0608, 0.5322], ["O", 0.5138, 0.1005, 0.612], ["O", 0.8544, 0.3217, 0.6936], ["O", 0.1193, 0.0014, 0.8671], ["Si", 0.1034, 0.9823, 0.8223], ["Hf", 0.3308, 0.6192, 0.7689], ["O", 0.5177, 0.7359, 0.5874], ["O", 0.343, 0.5666, 0.9487], ["Si", 0.4556, 0.5792, 0.6802], ["O", 0.3358, 0.1009, 0.8786], ["O", 0.8177, 0.101, 0.7707], ["O", 0.9734, 0.3133, 0.8656], ["O", 0.6897, 0.992, 0.9524], ["O", 0.5405, 0.6076, 0.527], ["O", 0.3594, 0.6738, 0.5037], ["O", 0.5349, 0.3059, 0.6173], ["Si", 0.1598, 0.1058, 0.9538], ["O", 0.8551, 0.8177, 0.9776], ["O", 0.1181, 0.6412, 0.893], ["Si", 0.4888, 0.984, 0.5996], ["O", 0.1787, 0.2282, 0.8534], ["O", 0.1187, 0.1609, 0.9905], ["Si", 0.1025, 0.7259, 0.9258], ["Si", 0.169, 0.5306, 0.8851], ["Si", 0.6068, 0.0637, 0.9329], ["O", 0.8708, 0.3666, 0.9859], ["O", 0.4143, 0.0213, 0.698], ["O", 0.4543, 0.4506, 0.8594], ["O", 0.2932, 0.5409, 0.8766], ["O", 0.927, 0.7804, 0.6119], ["O", 0.6602, 0.7233, 0.921], ["O", 0.9824, 0.2088, 0.6269], ["Hf", 0.8419, 0.9573, 0.7801], ["O", 0.8686, 0.3691, 0.4783], ["O", 0.0179, 0.8359, 0.6816], ["Si", 0.8504, 0.5374, 0.5479], ["Si", 0.7133, 0.5808, 0.7737], ["Si", 0.2088, 0.8164, 0.5626], ["O", 0.1335, 0.8543, 0.5951], ["O", 0.265, 0.0454, 0.9573], ["O", 0.3519, 0.2746, 0.4939], ["O", 0.7101, 0.4659, 0.9439], ["Hf", 0.6413, 0.283, 0.9097], ["Si", 0.0213, 0.1035, 0.6107], ["Hf", 0.73, 0.3624, 0.7178], ["O", 0.5247, 0.8439, 0.7006], ["Si", 0.5993, 0.1309, 0.8535], ["Si", 0.8839, 0.8639, 0.5117], ["Hf", 0.8558, 0.3021, 0.5303], ["O", 0.5018, 0.0095, 0.9228], ["Si", 0.7359, 0.7171, 0.885], ["Si", 0.6546, 0.6579, 0.5229], ["O", 0.291, 0.4757, 0.8061], ["O", 0.0009, 0.7207, 0.801], ["O", 0.1753, 0.5157, 0.67], ["O", 0.3363, 0.0885, 0.5144], ["O", 0.1122, 0.7945, 0.7454], ["Hf", 0.336, 0.7442, 0.948], ["O", 0.5683, 0.6279, 0.6739], ["O", 0.5154, 0.8693, 0.7862], ["O", 0.937, 0.9531, 0.893], ["Si", 0.8785, 0.3446, 0.9408], ["O", 0.1107, 0.0527, 0.64], ["Si", 0.3652, 0.5174, 0.8387], ["O", 0.6185, 0.3488, 0.6825], ["O", 0.6712, 0.1462, 0.8172], ["O", 0.0703, 0.182, 0.6958], ["Hf", 0.3046, 0.505, 0.6229], ["Si", 0.1573, 0.1128, 0.6778], ["O", 0.3311, 0.8457, 0.91], ["O", 0.0741, 0.6394, 0.4774], ["O", 0.5399, 0.0269, 0.8441], ["Hf", 0.41, 0.6649, 0.5589], ["O", 0.2981, 0.3545, 0.6299], ["O", 0.5374, 0.5652, 0.9111], ["Si", 0.5235, 0.2087, 0.5904], ["Si", 0.3864, 0.8741, 0.788], ["Si", 0.6418, 0.1724, 0.52], ["Si", 0.1164, 0.7596, 0.7895], ["O", 0.1203, 0.4631, 0.8511], ["O", 0.2416, 0.9088, 0.5329], ["Hf", 0.9918, 0.3015, 0.6739], ["O", 0.4887, 0.7276, 0.9534], ["O", 0.3095, 0.7633, 0.5781], ["O", 0.8095, 0.6271, 0.6398], ["O", 0.4292, 0.2689, 0.6775], ["O", 0.4198, 0.609, 0.8167], ["O", 0.1541, 0.3044, 0.7875], ["O", 0.6235, 0.1997, 0.5635], ["O", 0.426, 0.9165, 0.5007], ["O", 0.1512, 0.4536, 0.9204], ["Hf", 0.6217, 0.8068, 0.741], ["O", 0.6588, 0.5295, 0.8099], ["O", 0.952, 0.6861, 0.7315], ["O", 0.6656, 0.7691, 0.5424], ["Hf", 0.0074, 0.6913, 0.5234], ["Si", 0.8721, 0.7355, 0.9439], ["O", 0.1374, 0.8689, 0.8113], ["O", 0.5263, 0.1541, 0.5011], ["Si", 0.3085, 0.9723, 0.7164], ["O", 0.8294, 0.9401, 0.542], ["O", 0.165, 0.5332, 0.6011], ["O", 0.6742, 0.3935, 0.8734], ["O", 0.1571, 0.0804, 0.8016], ["O", 0.9292, 0.5494, 0.5128], ["Hf", 0.3985, 0.4366, 0.9201], ["Si", 0.7952, 0.528, 0.9213], ["O", 0.3672, 0.6199, 0.6524], ["Si", 0.8901, 0.0077, 0.8565], ["O", 0.9725, 0.9838, 0.8199], ["O", 0.3914, 0.9846, 0.5722], ["O", 0.8311, 0.1634, 0.5566], ["Si", 0.5781, 0.6485, 0.9416], ["O", 0.9165, 0.6163, 0.575], ["Hf", 0.6909, 0.7055, 0.6593], ["O", 0.5883, 0.1752, 0.9543], ["Hf", 0.4113, 0.9502, 0.8803], ["O", 0.0065, 0.5278, 0.7797], ["O", 0.4175, 0.5818, 0.7237], ["O", 0.8904, 0.4521, 0.9157], ["O", 0.8262, 0.2692, 0.8143], ["Si", 0.9133, 0.6606, 0.6196], ["Si", 0.613, 0.8107, 0.5815], ["O", 0.3604, 0.3715, 0.9722], ["Si", 0.438, 0.9076, 0.6795], ["O", 0.1924, 0.6638, 0.7957], ["Si", 0.5132, 0.3461, 0.6602], ["O", 0.1545, 0.7281, 0.5359], ["O", 0.9965, 0.2942, 0.9392], ["O", 0.7072, 0.8936, 0.7752], ["O", 0.6544, 0.6688, 0.4769], ["O", 0.5821, 0.9308, 0.5767], ["O", 0.523, 0.8472, 0.8689], ["Hf", 0.095, 0.325, 0.897], ["O", 0.7289, 0.4985, 0.7401], ["Si", 0.0014, 0.8005, 0.7244], ["Si", 0.753, 0.1954, 0.7889], ["O", 0.376, 0.5311, 0.5765], ["Si", 0.3094, 0.2884, 0.6677], ["O", 0.9952, 0.7125, 0.9496], ["O", 0.7017, 0.2634, 0.7569], ["O", 0.6654, 0.1095, 0.8936], ["O", 0.0033, 0.847, 0.5204], ["Si", 0.4085, 0.1904, 0.5184], ["O", 0.1156, 0.1254, 0.4907], ["O", 0.3592, 0.8262, 0.9943], ["O", 0.1863, 0.7164, 0.9579], ["Si", 0.2736, 0.2007, 0.8856], ["O", 0.9354, 0.0772, 0.5081], ["O", 0.5469, 0.2339, 0.8673], ["Hf", 0.1367, 0.4567, 0.792], ["O", 0.4284, 0.2226, 0.5614], ["O", 0.3226, 0.8669, 0.691], ["O", 0.6136, 0.6158, 0.9843], ["O", 0.7279, 0.7848, 0.7023], ["O", 0.9301, 0.8861, 0.7453], ["O", 0.0078, 0.1923, 0.8112], ["O", 0.3552, 0.9071, 0.8297], ["Si", 0.0586, 0.9533, 0.9026], ["O", 0.0127, 0.6151, 0.6401], ["O", 0.2077, 0.5122, 0.7439], ["O", 0.6996, 0.762, 0.8464], ["O", 0.0944, 0.8371, 0.9075], ["Si", 0.9451, 0.6342, 0.7739], ["O", 0.751, 0.588, 0.8829], ["O", 0.3562, 0.7648, 0.77], ["O", 0.462, 0.4604, 0.6611], ["Si", 0.9199, 0.2298, 0.8395], ["O", 0.8856, 0.1287, 0.8632], ["O", 0.4645, 0.9155, 0.6357], ["O", 0.0005, 0.2647, 0.5258], ["O", 0.524, 0.3588, 0.9347], ["O", 0.1789, 0.1937, 0.9195], ["O", 0.3302, 0.9575, 0.7606], ["O", 0.2524, 0.1806, 0.6631], ["O", 0.2025, 0.0297, 0.7075], ["O", 0.7894, 0.9589, 0.8378], ["O", 0.826, 0.624, 0.7853], ["O", 0.8431, 0.7645, 0.9012], ["O", 0.6368, 0.6714, 0.7612], ["O", 0.0677, 0.391, 0.7132], ["O", 0.8518, 0.7429, 0.5082], ["O", 0.7369, 0.5781, 0.5397], ["O", 0.6857, 0.8007, 0.6176], ["Hf", 0.603, 0.5094, 0.8594], ["Hf", 0.6144, 0.8893, 0.831], ["Si", 0.1299, 0.2015, 0.8105], ["O", 0.067, 0.1106, 0.5671], ["O", 0.9453, 0.0057, 0.6112], ["O", 0.8436, 0.422, 0.5624], ["Si", 0.0873, 0.517, 0.6356], ["Si", 0.3488, 0.9705, 0.5301], ["O", 0.0242, 0.4135, 0.6374], ["O", 0.8631, 0.9048, 0.4689], ["O", 0.8274, 0.621, 0.9505], ["O", 0.2641, 0.3564, 0.7021], ["O", 0.3149, 0.3146, 0.8953], ["Hf", 0.0216, 0.8856, 0.6295], ["O", 0.71, 0.2655, 0.503], ["Si", 0.1767, 0.4424, 0.7077], ["O", 0.791, 0.2721, 0.9246], ["O", 0.0731, 0.0248, 0.9387], ["O", 0.7111, 0.0712, 0.5109], ["Si", 0.0371, 0.1475, 0.5252]]}, "definitions": "The barrier for holes is the channel's valence edge less the insulator's, and that for electrons is the insulator's conduction edge less the channel's. By our own rule, the glass's valence edge passes over one filled level for every 20 anions, which in oxides usually puts it 0.2 to 0.7 eV under the highest, and with nitrogen can put it further. Its conduction edge passes over up to as many empty levels that are spread over fewer than ten atoms.", "notes_on_the_results": {"caveats": ["The channel has next to no gap in this calculation, and any that the real one has would lower the barrier for electrons."]}, "run_times": ["r²SCAN and HSE06 on the channel's crystal in our DFT code (8 atoms): 59 s on 16 vCPUs (AMD EPYC).", "melt, quench and vibrations of the glass with PET-MAD, 6 runs (111 atoms): 2,100 to 2,562 s each on 4 vCPUs (AMD EPYC).", "r²SCAN relaxation of the glass in our DFT code, 6 runs (111 atoms): 136 to 384 s each on 16 vCPUs (AMD EPYC, Intel Xeon).", "levels of the glass in our DFT code, once with HSE06 and twice with dielectric-dependent PBE0, 6 runs (111 atoms): 381 to 595 s each on 16 vCPUs (AMD EPYC, Intel Xeon).", "melt and quench of the insulator on the channel with PET-MAD, 10 runs (292 atoms): 833 to 1,866 s each on 16 vCPUs (AMD EPYC, Intel Xeon).", "r²SCAN relaxation of the stack in our DFT code, 10 runs (292 atoms): 406 to 2,003 s each on 16 vCPUs (AMD EPYC, Intel Xeon)."]}